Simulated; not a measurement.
{"formula": "BaCrS3", "space_group": "Pnma", "property": "electric field gradients and quadrupole couplings", "method": {"name": "r²SCAN", "program": "dft", "known_error": "In our tests on 74 crystals, none a known magnet or with a U, 83 quadrupole couplings lay typically 10% from the measured ones, but small ones can be far off, and in four salts with nearly degenerate d orbitals Fe's Mössbauer splittings were mostly 1.6 to 3 times too large."}, "notes": ["The gradients are for atoms at rest. Vzz is the tensor's principal value of largest size. A coupling is the size of eQVzz/h, for the isotope's tabulated quadrupole moment Q (Stone, IAEA, INDC(NDS)-0833, 2021). A site's number counts its element's sites in the structure's order.", "The gradients are those of the magnetic state, whose order, uneven filling of the orbitals or slight distortion can give a site a gradient or an asymmetry that the structure's symmetry forbids. Where it makes a site's atoms differ, the largest is given. An NQR line leaves out the hyperfine field of that order, which would split it.", "The remaining notes are on the crystal's structure and ground state.", "Without a U, r²SCAN can turn an insulating sulfide or selenide with moments into a metal, as r²SCAN did GaV₄S₈ in our tests, though most such metals had no gap in HSE06 either.", "r²SCAN can give a metal moments that are too large, or that the real one lacks, and can choose the wrong order."], "caution": "Some of these results are doubtful; see the notes after them.", "structure": {"cell": {"a": 5.743, "b": 6.818, "c": 11.295}, "sites": [["Ba", "4c", 0.2485, 0.25, 0.0865], ["Cr", "4c", 0.0466, 0.25, 0.7326], ["S", "4c", 0.2968, 0.25, 0.582], ["S", "8d", 0.2152, 0.5105, 0.3326]], "relaxed_in": "r²SCAN", "starting_structure": "a calculated one from the Open Quantum Materials Database"}, "values": {"sites": {"Ba": {"Vzz_1e21_V_per_m2": 6.64, "asymmetry": 0.64, "isotope": "137Ba", "quadrupole_coupling_size_MHz": 37.9, "highest_NQR_line_MHz": 20.2}, "Cr": {"Vzz_1e21_V_per_m2": 2.54, "asymmetry": 0.04, "isotope": "53Cr", "quadrupole_coupling_size_MHz": 9.22, "highest_NQR_line_MHz": 4.61}, "S1": {"Vzz_1e21_V_per_m2": 5.52, "asymmetry": 0.4, "Vzz_axis": "at 71° to its shortest bond (to Cr)", "isotope": "33S", "quadrupole_coupling_size_MHz": 9.26, "highest_NQR_line_MHz": 4.75}, "S2": {"Vzz_1e21_V_per_m2": -6.85, "asymmetry": 0.35, "Vzz_axis": "at 79° to its shortest bond (to Cr)", "isotope": "33S", "quadrupole_coupling_size_MHz": 11.5, "highest_NQR_line_MHz": 5.86}}}, "ground_state": {"method": "r²SCAN", "program": "dft", "energy_above_hull_meV_per_atom": 86, "magnetic_order": "antiferromagnetic"}, "notes_on_the_results": {"notes": ["By Löwdin's projections, S1's p orbital along the axis of Vzz holds 1.46 electrons, and the two across it 1.55 each on average; S2's p orbital along the axis of Vzz holds 1.65 electrons, and the two across it 1.50 each on average. These counts move charge from anions to cations, so they compare only between sites with like neighbours, and to about 0.03 electron. In our tests an imbalance of under 0.2 electron followed the gradient poorly.", "At Ba and Cr, a coarser mesh of k-points may change the gradient by up to a quarter, or by 0.04 × 10²¹ V/m² where it is small."]}, "run_times": {"this_property": ["r²SCAN single point with electric field gradients, 2 runs (20 atoms, spin-polarised): 63 s (180 k-points) and 2.3 min (448 k-points) on 16 vCPUs (AMD EPYC).", "r²SCAN single point (20 atoms, 180 k-points, spin-polarised): 83 s on 16 vCPUs (AMD EPYC).", "Together these used 75 vCPU-minutes."]}}